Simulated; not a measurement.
{"formula": "TlZnAsO4", "space_group": "P2_1", "property": "large polarons", "method": {"name": "r²SCAN, by Fröhlich's model and Feynman's solution of it, from the band masses, the Born charges and the vibrations at Γ", "program": "dft", "known_error": "In our tests on six simple semiconductors and halides, the electrons' coupling lay within 20% of the value that follows from measurements in five (listed by Devreese, arXiv:cond-mat/0004497) and was half of it in CuCl (whose measured phonon we took from memory), and holes, edges of d or f bands and compounds of Pb, Bi or Po weren't tested."}, "notes": ["Spin–orbit coupling is left out. Where an edge is made of the levels of Tl or As, other than s levels, it can change that carrier's mass severalfold, and the other values change with the mass.", "Masses are in electron masses, at the polar phonons' energy from each band edge, and α is the Fröhlich coupling. The model leaves out short-range forces, which can trap a carrier whatever its α.", "Here k is in the reciprocal vectors of the cell that is given.", "The remaining notes are on the crystal's structure and ground state.", "The gap in r²SCAN is typically 20 to 30% too narrow, by our tests.", "With spin–orbit coupling a gap in r²SCAN is usually too narrow, so it needn't be nearer the real one than the gap without."], "structure": {"cell": {"a": 8.949, "b": 5.645, "c": 8.924, "beta": 91.25}, "sites": [["Tl", "2a", 0.0023, 0, 0.3243], ["Tl", "2a", 0.4972, 0.9659, 0.1874], ["Zn", "2a", 0.172, 0.9521, 0.9268], ["Zn", "2a", 0.3218, 0.4826, 0.4012], ["As", "2a", 0.19, 0.4561, 0.0647], ["As", "2a", 0.313, 0.9817, 0.6009], ["O", "2a", 0.0209, 0.4902, 0.9776], ["O", "2a", 0.1713, 0.3922, 0.2483], ["O", "2a", 0.1799, 0.8779, 0.716], ["O", "2a", 0.2772, 0.2717, 0.5661], ["O", "2a", 0.2853, 0.2378, 0.9782], ["O", "2a", 0.2854, 0.7117, 0.0415], ["O", "2a", 0.3015, 0.8231, 0.44], ["O", "2a", 0.4821, 0.9533, 0.6875]], "relaxed_in": "r²SCAN", "starting_structure": "a calculated one from the Materials Project"}, "values": {"electron_frohlich_coupling": 4.19, "electron_polaron_binding_meV": 134, "electron_polaron_mass_m_e": 2.3, "hole_frohlich_coupling": 11.5, "hole_polaron_binding_meV": null, "hole_polaron_mass_m_e": null, "mean_longitudinal_polar_phonon_meV": 30}, "ground_state": {"method": "r²SCAN", "program": "dft", "energy_above_hull_meV_per_atom": 0, "magnetic_order": "none"}, "notes_on_the_results": {"notes": ["ε∞ is 3.54 and ε₀ is 12.8, and 1/ε∞ − 1/ε₀, as a mean over directions, is 0.203. The longitudinal polar modes that screen most lie between 9 and 106 meV. One mean stands for them only roughly.", "Electrons, at a point near k = (0.27, 0, 0.01): the conductivity mass is 0.76, and α uses ⟨√m⟩² = 0.77. Summed over the polar modes, α is 4.19, and with a mean phonon of 30 meV the length √(ħ/2mω) is 12.8 Å. The polaron is bound by 134 meV, and its mass is 2.3. Another valley at the zone-boundary point k = (0.5, 0, −0.5), 0.05 eV further from the gap, is left out.", "Holes, at a point near k = (0, 0.43, 0.5): the conductivity mass is 4.3, and α uses ⟨√m⟩² = 5.7. Summed over the polar modes, α is 11.47, and with a mean phonon of 30 meV the length √(ħ/2mω) is 4.7 Å. The polaron is bound by 507 meV, and its mass is 1200. With the band's anisotropy, the coupling adds to the polaron's mass, to first order, as α = 13.28 would in a round band. By direction and band, the masses run from about 3.1 to 18 or more, so one mass stands for them only roughly. The polaron's binding and mass count as no value, since so strongly coupled a carrier may well trap itself and hop, which a large polaron's model doesn't describe.", "Each band within 0.12 eV of an edge is calculated out to 0.4 Å⁻¹ from it, and interpolated smoothly between the calculated directions. The conductivity mass is from the carriers' mean squared speed in those bands, by Boltzmann's weights. Their kT is set to two fifths of the phonons' energy, so that a parabolic band's current would be carried at that energy.", "For the coupling and the range of masses, a band is taken as a parabola in each direction, which understates α and the polaron's mass where it flattens further out. Where it doesn't reach the phonons' energy, the parabola is fitted where it comes nearest to that, and is rough. In the coupling, a split-off band counts by its Boltzmann factor at 300 K, or is left out if it's over 0.04 eV away and flat in some direction. A polaron's mass is the conductivity mass times the factor that Feynman's whole solution gives for the ellipsoid that best fits its band."]}, "run_times": {"this_property": ["r²SCAN DFPT Γ-point phonons, permittivity and Born charges with their ground state (28 atoms, 24 k-points, further k-points of its own for the field's response): 3.2 min on 16 vCPUs (Intel Xeon).", "r²SCAN single point with band energies, 4 runs (28 atoms, 24 k-points): from 13 s (bands at 10 k-points) to 88 s (bands at 196 k-points) on 16 vCPUs (Intel Xeon), summing to 3.5 min.", "Together these used 1.8 vCPU-hours."]}}